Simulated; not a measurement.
{"formula": "RbLaW2O8", "space_group": "C2/m", "property": "band gap under pressure", "method": {"name": "r²SCAN, from cells of slightly less and more volume with the shape and atoms relaxed, at 0 K", "program": "dft", "known_error": "In our tests of r²SCAN on nine mostly stiff crystals without moments, the gap's dE/d ln V was on average 1.0 eV from the measured one and its dE/dP 7 meV per GPa, though a soft crystal's error per GPa can be many times that."}, "notes": ["The slopes leave out spin–orbit coupling, which can change them.", "The remaining notes are on the crystal's structure and ground state.", "In a wide-gap oxide of Ti, V, Nb, Ta, Mo or W, the gap in r²SCAN is typically 0 to 15% below the measured edge of absorption, by our tests."], "caution": "Some of these results are doubtful; see the notes after them.", "values": {"gap_slope_with_pressure_meV_per_GPa": 14.1, "gap_slope_with_log_volume_eV": -1.31, "least_direct_gap_slope_with_log_volume_eV": -0.96, "hydrostatic_bulk_modulus_GPa": 93.0}, "structure": {"cell": {"a": 10.39, "b": 10.941, "c": 7.682, "beta": 126.03}, "sites": [["Rb", "4i", 0.1853, 0, 0.5322], ["La", "4g", 0, 0.1973, 0], ["W", "4h", 0, 0.3369, 0.5], ["W", "4i", 0.3024, 0, 0.0672], ["O", "4i", 0.0836, 0, 0.9084], ["O", "4i", 0.4859, 0, 0.6547], ["O", "8j", 0.0438, 0.2389, 0.3571], ["O", "8j", 0.1667, 0.3745, 0.0519], ["O", "8j", 0.2154, 0.3743, 0.7307]], "relaxed_in": "r²SCAN", "starting_structure": "a measured one from the Crystallography Open Database"}, "ground_state": {"method": "r²SCAN", "program": "dft", "energy_above_hull_meV_per_atom": 0, "band_gap_eV": 4.12, "band_gap_with_spin_orbit_eV": 4.04, "magnetic_order": "none"}, "notes_on_the_results": {"notes": ["With 2% less and more volume (steps of 0.02 in ln V), and the shape and atoms relaxed, the pressure changes by +1.95 and −1.77 GPa, which is a bulk modulus of 93.0 GPa. Each 1% of volume changes a by 0.40%, b by 0.27% and c by 0.41%, and the angles too.", "The r²SCAN gap changes by +26 meV when squeezed and by −26 meV when stretched, so dE/d ln V is −1.31 eV and dE/dP is 14.1 meV per GPa.", "The least direct gap changes by +19 meV when squeezed and by −19 meV when stretched, so its dE/d ln V is −0.96 eV and its dE/dP is 10.3 meV per GPa.", "A slope of under 1 eV in the volume is within the method's error, so even its sign is unsure."]}, "run_times": {"this_property": ["r²SCAN relaxation in a fixed cell, 9 runs (24 atoms, 120 k-points): from 18 s (3 steps) to 34 s (6 steps) on 16 vCPUs (AMD EPYC), summing to 4.1 min.", "r²SCAN single point with band energies, 3 runs (24 atoms, 3×3×3 k-mesh): from 9 s (bands at 49 k-points) to 14 s (bands at 52 k-points) on 16 vCPUs (AMD EPYC), summing to 35 s.", "Together these used 75 vCPU-minutes."]}}